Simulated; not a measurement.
{"formula": "LaMg6Ga2", "space_group": "P4/mmm", "property": "orbital make-up of the electronic states", "method": {"name": "r²SCAN, with Löwdin's projections of the states", "program": "our DFT code", "known_error": "In our tests on 61 crystals, our DFT code and VASP agreed within 0.05 eV on a centre and 1 point on a share nine times in ten, but another choice of orbitals often changes a share by 10 to 60% of itself, and typically moves a centre by 0.1 eV, or by 0.3 for an early metal's d and 0.7 for a metal's p."}, "notes": ["Our DFT code projects the states on free atoms' orbitals, made orthogonal by Löwdin's method, and our own script averages over energy, so counts and shares are approximate.", "A shell's centre is the mean energy of the middle 80% of its filled states, over all its element's atoms, and its marks are the means around their 10% and 90% points. Its count includes its share of the bonds, so a formally empty shell has one too.", "Energies are from the Fermi level, and states are counted down to −12 eV, or −17 for La 5d, Ga 4s and Ga 4p. A shell may have gaps between its marks, so its centre is a mean and needn't be a level. Weight in a distant band can pull a mark far out, and the centre too.", "Densities of states are of both spins, and are converged to about 5%, except beside narrow peaks and in dips. Those at the Fermi level are averaged over about 0.1 eV, so beside a steep edge they take in its tail.", "The d shell of La is wide enough to take in part of the neighbours' states, so its weight in the filled states and at the Fermi level can be too high.", "The f shell of La is empty in the free atom, so its count is mixed in from other states, and its weight in the filled states and at the Fermi level depends much on the projection."], "caution": "Some of these results are doubtful; see the notes after them.", "structure": {"cell": {"a": 4.447, "c": 10.361}, "sites": [["La", "1a", 0, 0, 0], ["Mg", "1b", 0, 0, 0.5], ["Mg", "1d", 0.5, 0.5, 0.5], ["Mg", "4i", 0, 0.5, 0.2784], ["Ga", "2h", 0.5, 0.5, 0.1192]], "relaxed_in": "r²SCAN", "starting_structure": "a calculated one from the Alexandria database"}, "values": {"filled_shells": {"La 5d": {"electrons_per_atom": 2.3, "centre_eV": -1.75, "lower_mark_eV": -5.8, "upper_mark_eV": -0.3}, "La 4f": {"electrons_per_atom": 0.1, "centre_eV": -1.17, "lower_mark_eV": -3.8, "upper_mark_eV": -0.2}, "Ga 4s": {"electrons_per_atom": 1.3, "centre_eV": -6.33, "lower_mark_eV": -7.9, "upper_mark_eV": -2.3}, "Ga 4p": {"electrons_per_atom": 3.0, "centre_eV": -2.09, "lower_mark_eV": -5.2, "upper_mark_eV": -0.6}}, "states_at_the_fermi_level_per_eV_per_atom": 0.35, "mean_states_per_eV_per_atom_in_ranges_from_the_fermi_level": {"−1.5 to 0 eV": 0.49, "−0.3 to 0 eV": 0.4, "0 to 0.3 eV": 0.34, "0 to 1.5 eV": 0.45}, "shares_at_the_fermi_level_percent": {"La 5d": 28, "Ga 4p": 21, "Ga 4s": 3, "La 4f": 2, "the rest": 45}, "states_at_the_fermi_level_per_eV_per_atom_of_its_element": {"La 5d": 0.9, "La 4f": 0.079, "Ga 4s": 0.05, "Ga 4p": 0.34}}, "ground_state": {"method": "r²SCAN", "program": "our DFT code", "energy_above_hull_meV_per_atom": 4, "magnetic_order": "none"}, "notes_on_the_results": {"notes": ["Within 1.5 eV of the Fermi level the density of states, per eV and atom and averaged over about 0.1 eV, is highest (0.64) at +1.45 eV. Within 1.5 eV of the Fermi level it is lowest (0.32) at +0.55 eV.", "The rest of the states lies in shells that aren't named, such as most elements' outer s, or in no orbital, as between the atoms. At the Fermi level it is so large that the named shells are a poor description. Most metals' empty p shells aren't projected on, so their neighbours' counts and shares take in part of that weight."]}, "run_times": {"this_property": ["Our DFT code, r²SCAN single point with density of states (9 atoms, 256 k-points, 1,575-point k-mesh for the density of states): 15 s on 16 vCPUs (AMD EPYC)."]}}